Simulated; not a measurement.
{"formula": "Cu2ZnGeSe4", "space_group": "I-4", "property": "relaxed structure and ground state", "method": {"name": "r²SCAN+D4", "program": "dft", "in_general": "The crystal is relaxed with density functional theory in a plane-wave PAW code, using r²SCAN+D4, with spin. That is r²SCAN, a meta-GGA functional, with the D4 correction for dispersion forces. DFT starts from a learned potential's guess (PET-MAD or PET-OMat) where that lies near the starting structure, and from the starting structure too where the guess goes far. A few collinear magnetic orders are tried wherever a moment survives, and the relaxation keeps the starting symmetry unless such an order lowers it. All this is at 0 K, for perfectly ordered crystals, without zero-point energy, spin–orbit coupling or a Hubbard U. D4 adds an attraction between pairs of atoms, whose strength goes by their elements, their numbers of neighbours and their estimated charges, and a term for triples. For many elements the pairs' strength can change abruptly with the number of neighbours, which put steps of up to 40 meV per atom in the energies of their measured crystals as we scaled the cells. Such steps turned up with Be, Na, Mg, K, Ca, Cr, Mn, Fe, Co, Ni, Rb, Sr, Tc, Ru, Pd, In, Sn, Cs, Ba, Eu, Re, Os, Tl and Pb, though seldom with some of them. Smaller ones, of up to about 7 meV per atom, also turned up with some of the other elements, most often Mo and W."}, "structure": {"cell": {"a": 5.576, "c": 11.063}, "sites": [["Cu", "2a", 0, 0, 0], ["Cu", "2c", 0, 0.5, 0.25], ["Zn", "2b", 0, 0, 0.5], ["Ge", "2d", 0, 0.5, 0.75], ["Se", "8g", 0.2459, 0.2454, 0.1255]], "relaxed_in": "r²SCAN+D4", "starting_structure": "a calculated one from the Open Quantum Materials Database", "before_relaxation": {"space_group": "I-4", "cell": {"a": 5.679, "c": 11.235}, "sites": [["Cu", "2a", 0, 0, 0], ["Cu", "2c", 0, 0.5, 0.25], ["Zn", "2b", 0, 0, 0.5], ["Ge", "2d", 0, 0.5, 0.75], ["Se", "8g", 0.2434, 0.2463, 0.1252]]}}, "values": {"volume_Å3_per_atom": 21.5, "density_g_per_cm3": 5.61, "formation_energy_eV_per_atom": -0.43, "band_gap_eV": 0.35, "least_direct_gap_eV": 0.35, "magnetic_order": "none"}, "notes_on_the_results": {"notes": ["Relaxed Cu₂ZnGeSe₄: space group I-4, 8 atoms in the primitive cell, 21.50 Å³ per atom, 5.61 g/cm³", "Neighbours: Cu1 has 4 Se at 2.38 Å [CuSe₄ tetrahedron]. Cu2 has 4 Se at 2.41 Å [CuSe₄ tetrahedron]. Zn has 4 Se at 2.44 Å [ZnSe₄ tetrahedron]. Ge has 4 Se at 2.40 Å [GeSe₄ tetrahedron]. Se has 2 Cu at 2.38 and 2.41 Å, 1 Ge at 2.40 Å and 1 Zn at 2.44 Å. The shortest Cu–Cu distance is 3.93 Å, Cu–Zn 3.93 Å, Cu–Ge 3.93 Å and Zn–Ge 3.93 Å.", "Formation energy: −0.430 eV per atom, from fcc Cu (space group Fm-3m), hcp Zn (space group P6_3/mmc), Ge (space group Fd-3m) and trigonal Se (space group P3_121).", "Magnetism: no moments survive from a start with parallel spins.", "Band gap (r²SCAN+D4): 0.35 eV, direct, at Γ."]}, "run_times": {"this_calculation": ["The learned potential PET-MAD, first guess at the structure, which DFT may not use (8 atoms): 13 s on 4 vCPUs (AMD EPYC).", "r²SCAN+D4 single point, 5 runs (8 atoms): from 5 s (75 k-points, light settings) to 16 s (256 k-points) on 4 vCPUs (AMD EPYC), summing to 51 s.", "r²SCAN+D4 relaxation (8 atoms, 5×5×5 k-mesh, 5 steps): 24 s on 4 vCPUs (AMD EPYC).", "r²SCAN+D4 single point with band energies, 3 runs (8 atoms, 128 k-points): from 8 s (bands at 3 k-points) to 29 s (bands at 126 k-points) on 4 vCPUs (AMD EPYC), summing to 45 s.", "Together these used 8.9 vCPU-minutes."]}}